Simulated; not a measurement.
{"material": "amorphous SiO₂/largely crystalline HfO₂ with an oxide layer of 50% Dy and 50% Ta", "family": "dipole layers between amorphous silica and largely crystalline hafnia", "design": {"dopant": "Ta", "codopant": "Dy", "share": 50}, "added_cations_1e14_per_cm2": {"Dy": 3.63, "Ta": 3.63}, "method": "Learned potentials made this structure. NEP89 quenched the two films, and PET-MAD relaxed them, and then, with every mass set to 25 u, melted the middle of the stack at 5000 K, held it at 3200 K for 4.5 ps, cooled it to 1400 K in 9 ps and then to 100 K, and relaxed it. r²SCAN in our DFT code at 500 eV (PAW, Γ point, dipole correction) then relaxed it for up to 12 steps, towards 0.12 eV/Å. Atoms tagged 0 stayed where the potentials put them, and those tagged 2 moved as one body. The undoped stacks' and crystalline oxides' values were calculated beforehand in our DFT code, with the same PAW files. A threshold shift is the vacuum step of a blank, which is the same stack with a layer of HfO₂, less this stack's. The learned potential is poor for open 4f shells, so it melted Y in place of Dy, and only the DFT relaxation tells the two apart. There Dy is trivalent, with its 4f electrons held in the core, so their levels are left out of the gap.", "check_against_measurements": "This method missed its check: for six elements, differences between mean shifts were 0.32 V off, where 0.25 was allowed and predicting no change gives 0.44. That supports a large change's direction, and not its size. The other quantities are unchecked. Measured with Dy alone, in other stacks: about −0.25 V from a 1 nm cap, of which an unknown share reached the interface (Van Elshocht et al., Journal of Vacuum Science and Technology B 27, 209, 2009).", "limits": "There is no silicon channel, gate metal or fixed charge, and the layer was put at the interface by hand. The potentials have no explicit long-range electrostatics. PET-MAD's energies favour large dipoles more than r²SCAN's do, so it probably exaggerates differences between layers. The slab's free faces can set its gap. The melt's height is fixed by an assumed volume for each oxide, which the added thickness mostly repeats.", "note": "This is one small glass. Its step scatters from glass to glass by 0.6 to 1.2 V, depending on the layer, so only the mean of many is a prediction. A state's shares are as our DFT code divides it among the atoms, and another division would give other shares.", "caution": "Some of these results are doubtful; see the notes after them.", "zero_of_the_shifts": "The blank only adds HfO₂ to HfO₂, which should shift nothing, yet its vacuum step lies 0.26 ± 0.05 V from that of the stack with no layer, for an unknown cause. So the zero of these shifts is unsure by about that much, and those from the blank were mostly more negative than the measured ones. This layer's mean shift is negative from the blank and positive from the stack with no layer, so the calculation doesn't show which way it moves a threshold.", "threshold_shift_of_all_cells_V": {"mean": -0.116, "standard_error": 0.074, "cells": 128, "mean_from_the_stack_with_no_layer": 0.149}, "r2SCAN": {"vacuum_step_hafnia_less_silica_eV": -1.297, "slab_gap_eV": 4.202, "highest_filled_state_shares": {"O": 0.95, "Si": 0.0, "Hf": 0.04, "Ta": 0.0, "Dy": 0.0}, "lowest_empty_state_shares": {"O": 0.38, "Si": 0.0, "Hf": 0.08, "Ta": 0.52, "Dy": 0.02}, "threshold_shift_V": -0.33, "largest_force_left_eV_per_angstrom": 0.524, "dopants": {"Dy": {"effective_coordination_number": 5.71, "oxygen_bond_angstrom": 2.271, "share_of_its_oxygens_on_Si": 0.14, "share_of_its_oxygens_on_Hf": 0.71}, "Ta": {"effective_coordination_number": 4.68, "oxygen_bond_angstrom": 1.921, "share_of_its_oxygens_on_Si": 0.06, "share_of_its_oxygens_on_Hf": 0.67}}, "Si_O_Si_bridges": 45, "oxygens_on_one_Si": 6, "O_O_bonds": 0}, "structure_from_the_learned_potentials": {"cell_angstrom": [10.5, 10.5, 30.0], "elements": "O O O Si O Si Si Si O O O O O O Si O Si Si O O O O O O Si O Si O O Si Si Si O Si O O O Si Si O O O O O O O O Si O O O Si O Si O O O O O O Si O Si O Si O Si O Si O Si O O O O O O O Hf O O O O O O Hf Hf Hf O Hf O Hf O O Hf O O O O O O O O O O Hf O O Hf O O O O Hf O Hf Hf O O O O Hf O Hf O O Hf O O O Hf Hf O O Hf Hf Hf Hf O Hf Hf O O Hf O O O Ta Ta O Dy O O Dy Ta O O O O O O O O Dy Dy O O Ta", "tags": "101000111111111001111000110001010101111100111011101011100000001001110000112112112122122211111222121211211222112211112222212112211111212222212221111111111111111111111111", "positions_angstrom": [[5.688, 7.488, 11.855], [4.009, 0.845, 6.076], [1.433, 1.404, 11.854], [4.506, 9.771, 6.191], [3.148, 3.468, 6.543], [2.521, 4.906, 7.14], [3.201, 4.898, 10.084], [9.324, 2.956, 9.537], [8.892, 9.821, 15.844], [9.752, 5.717, 11.244], [2.804, 3.172, 15.475], [10.285, 9.333, 12.357], [1.924, 5.727, 10.587], [8.069, 7.808, 12.71], [5.169, 2.187, 12.648], [4.399, 2.02, 8.436], [7.486, 9.611, 6.382], [4.756, 1.104, 9.84], [3.775, 1.374, 12.924], [3.407, 0.435, 10.483], [8.003, 10.414, 12.625], [7.993, 0.663, 6.241], [10.472, 0.589, 6.626], [8.596, 8.468, 5.968], [6.518, 7.68, 13.26], [7.234, 5.816, 10.389], [9.773, 7.464, 6.524], [3.448, 8.718, 5.48], [9.188, 4.302, 8.653], [2.756, 0.507, 11.968], [3.411, 1.947, 7.139], [8.305, 4.957, 11.255], [0.634, 7.739, 5.634], [1.407, 2.923, 11.27], [2.069, 1.305, 7.797], [2.384, 9.541, 12.583], [1.115, 7.054, 12.725], [8.735, 9.14, 11.974], [0.684, 6.494, 11.232], [8.396, 3.387, 10.793], [2.666, 6.396, 6.432], [0.243, 10.16, 9.021], [8.778, 8.919, 10.336], [2.848, 3.374, 10.556], [1.115, 3.916, 12.471], [9.349, 5.873, 6.451], [5.754, 10.284, 9.772], [1.07, 8.678, 13.04], [0.644, 7.855, 10.364], [8.902, 1.745, 8.519], [5.436, 2.048, 11.037], [9.834, 4.478, 7.165], [4.606, 5.456, 10.667], [6.438, 4.701, 13.763], [0.334, 2.814, 10.053], [1.863, 9.152, 7.32], [10.144, 7.732, 8.101], [6.03, 9.548, 5.61], [9.42, 3.087, 6.36], [0.948, 4.583, 7.314], [9.185, 1.55, 6.919], [3.348, 5.159, 8.497], [5.796, 6.545, 10.515], [7.209, 9.273, 7.945], [2.166, 7.961, 6.206], [6.123, 1.591, 13.825], [10.142, 8.697, 9.43], [7.619, 4.823, 12.711], [1.078, 0.036, 7.681], [4.611, 9.432, 7.789], [5.838, 8.989, 8.743], [5.655, 7.423, 9.132], [3.313, 1.258, 20.402], [0.247, 7.781, 20.918], [1.724, 4.282, 24.468], [8.582, 4.523, 17.431], [3.022, 6.2, 18.663], [4.163, 0.773, 24.518], [8.149, 0.261, 17.639], [8.399, 7.059, 19.379], [1.759, 2.536, 22.511], [0.308, 3.407, 16.269], [1.723, 0.782, 24.464], [6.976, 7.777, 24.469], [0.624, 0.749, 20.922], [5.6, 4.276, 22.995], [0.352, 4.279, 22.992], [8.269, 6.026, 24.092], [7.597, 6.829, 16.495], [6.738, 2.612, 20.122], [8.423, 10.153, 20.008], [7.064, 5.986, 20.398], [3.009, 4.317, 20.594], [4.166, 4.275, 24.519], [5.6, 0.775, 22.996], [9.413, 0.778, 24.52], [6.311, 0.609, 16.366], [1.761, 9.527, 22.51], [10.005, 9.917, 18.075], [9.416, 4.277, 24.518], [9.556, 4.756, 14.496], [4.551, 9.409, 19.533], [9.732, 2.53, 22.702], [0.118, 5.394, 18.591], [5.918, 5.989, 18.64], [8.267, 9.525, 24.094], [9.737, 9.53, 22.705], [4.484, 2.525, 22.705], [10.358, 9.596, 20.091], [6.754, 9.476, 18.22], [7.01, 6.028, 22.509], [9.735, 6.028, 22.699], [6.007, 7.67, 20.928], [2.402, 7.17, 16.999], [2.806, 3.301, 18.341], [9.697, 3.632, 19.057], [8.266, 2.527, 24.095], [4.485, 9.524, 22.702], [7.012, 9.522, 22.511], [6.975, 4.279, 24.465], [1.725, 7.776, 24.462], [6.562, 9.5, 20.25], [1.761, 6.024, 22.506], [9.21, 6.553, 17.688], [6.914, 4.051, 15.186], [4.486, 6.025, 22.702], [0.349, 0.781, 22.995], [5.551, 2.913, 18.558], [8.48, 1.805, 15.592], [5.672, 4.362, 20.754], [3.028, 9.909, 20.673], [1.91, 2.611, 20.317], [9.417, 7.775, 24.515], [0.308, 7.599, 17.062], [0.352, 7.776, 22.99], [5.604, 7.774, 22.995], [3.016, 6.024, 24.091], [3.015, 2.527, 24.093], [4.165, 7.774, 24.519], [4.276, 4.518, 19.033], [3.017, 9.524, 24.093], [7.009, 2.526, 22.512], [6.972, 0.776, 24.465], [7.381, 0.149, 14.519], [5.988, 0.847, 20.853], [2.316, 6.167, 15.428], [0.93, 0.83, 16.165], [0.431, 9.55, 16.314], [8.926, 3.619, 15.758], [0.359, 4.045, 20.786], [5.126, 2.575, 16.098], [0.639, 2.273, 18.686], [1.778, 9.23, 19.424], [1.471, 5.988, 20.248], [5.823, 6.288, 16.755], [6.079, 6.292, 14.167], [6.254, 8.94, 14.23], [2.349, 9.163, 16.77], [8.205, 2.046, 18.726], [3.564, 1.201, 16.948], [0.794, 8.829, 14.612], [4.572, 7.653, 16.705], [5.193, 3.792, 13.165], [4.618, 9.836, 17.358], [1.288, 4.59, 14.464], [8.148, 4.195, 20.266], [4.798, 4.731, 16.71], [1.958, 2.312, 16.897]]}, "structure_after_r2SCAN": {"cell_angstrom": [10.5, 10.5, 30.0], "elements": "O O O Si O Si Si Si O O O O O O Si O Si Si O O O O O O Si O Si O O Si Si Si O Si O O O Si Si O O O O O O O O Si O O O Si O Si O O O O O O Si O Si O Si O Si O Si O Si O O O O O O O Hf O O O O O O Hf Hf Hf O Hf O Hf O O Hf O O O O O O O O O O Hf O O Hf O O O O Hf O Hf Hf O O O O Hf O Hf O O Hf O O O Hf Hf O O Hf Hf Hf Hf O Hf Hf O O Hf O O O Ta Ta O Dy O O Dy Ta O O O O O O O O Dy Dy O O Ta", "tags": "101000111111111001111000110001010101111100111011101011100000001001110000112112112122122211111222121211211222112211112222212112211111212222212221111111111111111111111111", "positions_angstrom": [[5.624, 7.633, 11.837], [4.009, 0.845, 6.076], [1.4, 1.39, 11.806], [4.506, 9.771, 6.191], [3.148, 3.468, 6.543], [2.521, 4.906, 7.14], [3.136, 4.897, 10.07], [9.319, 2.954, 9.527], [9.089, 9.942, 15.653], [9.668, 5.778, 11.162], [2.965, 3.103, 15.258], [10.249, 9.245, 12.346], [1.732, 5.602, 10.377], [8.022, 7.787, 12.682], [5.158, 2.162, 12.612], [4.399, 2.02, 8.436], [7.486, 9.611, 6.382], [4.756, 1.091, 9.819], [3.738, 1.388, 12.849], [3.39, 0.433, 10.426], [7.948, 10.374, 12.438], [7.993, 0.663, 6.241], [10.472, 0.589, 6.626], [8.596, 8.468, 5.968], [6.477, 7.763, 13.244], [7.065, 5.739, 10.566], [9.773, 7.464, 6.524], [3.448, 8.718, 5.48], [9.188, 4.302, 8.653], [2.73, 0.502, 11.906], [3.411, 1.947, 7.139], [8.283, 4.935, 11.276], [0.634, 7.739, 5.634], [1.373, 2.915, 11.24], [2.069, 1.305, 7.797], [2.364, 9.52, 12.486], [1.196, 6.966, 12.583], [8.71, 9.076, 11.908], [0.638, 6.463, 11.126], [8.385, 3.38, 10.778], [2.666, 6.396, 6.432], [0.243, 10.16, 9.021], [8.772, 8.837, 10.282], [2.85, 3.378, 10.597], [0.991, 3.913, 12.414], [9.349, 5.873, 6.451], [5.754, 10.273, 9.771], [1.093, 8.585, 12.913], [0.681, 7.872, 10.331], [8.902, 1.745, 8.519], [5.448, 2.019, 11.011], [9.834, 4.478, 7.165], [4.432, 5.597, 10.737], [6.492, 4.704, 13.68], [0.338, 2.806, 9.998], [1.863, 9.152, 7.32], [10.144, 7.732, 8.101], [6.03, 9.548, 5.61], [9.42, 3.087, 6.36], [0.948, 4.583, 7.314], [9.185, 1.55, 6.919], [3.348, 5.159, 8.497], [5.692, 6.604, 10.563], [7.209, 9.273, 7.945], [2.166, 7.961, 6.206], [6.038, 1.546, 13.834], [10.154, 8.695, 9.411], [7.844, 4.72, 12.829], [1.078, 0.036, 7.681], [4.611, 9.432, 7.789], [5.838, 8.989, 8.743], [5.655, 7.423, 9.132], [3.423, 0.863, 20.153], [0.374, 7.413, 20.634], [1.89, 3.952, 24.149], [8.702, 4.116, 17.189], [3.228, 5.967, 18.511], [4.329, 0.443, 24.199], [8.356, -0.09, 17.537], [8.682, 6.638, 19.012], [1.926, 2.206, 22.192], [0.429, 3.128, 15.858], [1.889, 0.452, 24.145], [7.142, 7.447, 24.15], [0.713, 0.439, 20.594], [5.767, 3.947, 22.676], [0.519, 3.949, 22.674], [8.435, 5.696, 23.774], [7.782, 6.617, 16.301], [6.907, 2.312, 19.87], [8.566, 9.697, 19.646], [7.308, 5.671, 20.071], [3.162, 3.995, 20.328], [4.332, 3.945, 24.2], [5.767, 0.445, 22.677], [9.58, 0.448, 24.201], [6.712, 0.65, 16.281], [1.928, 9.197, 22.191], [10.302, 9.753, 17.868], [9.583, 3.947, 24.199], [9.839, 5.228, 14.802], [4.72, 9.145, 19.066], [9.898, 2.2, 22.384], [0.349, 4.992, 18.213], [6.153, 5.674, 18.375], [8.433, 9.195, 23.775], [9.903, 9.2, 22.386], [4.65, 2.195, 22.386], [10.529, 9.239, 19.844], [6.917, 9.102, 17.863], [7.177, 5.698, 22.19], [9.901, 5.698, 22.38], [6.164, 7.337, 20.598], [2.676, 7.036, 16.891], [3.046, 2.974, 18.096], [9.859, 3.293, 18.783], [8.432, 2.197, 23.776], [4.652, 9.194, 22.383], [7.178, 9.192, 22.192], [7.142, 3.949, 24.146], [1.891, 7.446, 24.143], [6.657, 9.148, 19.892], [1.928, 5.694, 22.187], [9.491, 6.196, 17.282], [6.917, 4.206, 15.184], [4.652, 5.695, 22.383], [0.516, 0.451, 22.676], [5.753, 2.654, 18.3], [8.652, 2.059, 14.487], [5.856, 4.068, 20.483], [3.259, 9.497, 20.333], [2.1, 2.293, 19.997], [9.583, 7.446, 24.196], [0.557, 7.411, 16.931], [0.519, 7.446, 22.671], [5.77, 7.445, 22.676], [3.183, 5.694, 23.772], [3.182, 2.197, 23.775], [4.332, 7.444, 24.2], [4.468, 4.277, 18.797], [3.183, 9.194, 23.774], [7.175, 2.196, 22.193], [7.139, 0.446, 24.146], [7.6, 0.276, 14.362], [6.159, 0.508, 20.523], [2.612, 6.104, 15.286], [1.202, 0.627, 15.795], [0.717, 9.392, 16.156], [9.143, 3.614, 15.401], [0.524, 3.699, 20.477], [5.305, 2.455, 15.993], [0.842, 2.003, 18.314], [1.952, 8.758, 19.176], [1.599, 5.658, 19.943], [6.03, 5.98, 16.475], [6.074, 6.286, 14.018], [6.268, 8.982, 14.277], [2.605, 9.026, 16.534], [8.408, 1.694, 18.57], [3.775, 0.977, 16.576], [0.863, 8.569, 14.492], [4.803, 7.386, 16.506], [5.289, 3.793, 13.042], [4.966, 9.6, 16.832], [1.487, 4.602, 14.366], [8.331, 3.872, 20.012], [4.816, 4.527, 16.616], [2.174, 2.095, 16.591]]}, "notes_on_the_results": {"known_limit": "Where our DFT code holds a lanthanide's 4f shell in the core, it uses pslibrary's PAW files with an added f projector. That projector was set by agreement with VASP, so a repeat in VASP isn't wholly independent. "}, "run_times": ["melt and quench of 2 cells with the learned potential PET-MAD, 64 runs (168 atoms): 2,017 to 6,355 s each on 4 vCPUs (AMD EPYC, Intel Xeon).", "r²SCAN relaxation in our DFT code, 128 runs (168 atoms): 111 to 1,017 s each on 16 vCPUs (AMD EPYC, Intel Xeon).", "HSE06 single point in our DFT code, 4 runs (168 atoms): 610 to 1,222 s each on 16 vCPUs (AMD EPYC, Intel Xeon)."]}